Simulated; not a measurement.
{"formula": "Au2PdSn", "space_group": "F-43m", "property": "Bader charges", "method": {"name": "r²SCAN, with Bader's analysis of the density", "program": "our DFT code", "known_error": "In our tests on over 100 crystals, our DFT code's and VASP's mean charges of an element differed by 0.01 e in the median, and by about 0.3 e at most, in perchlorates, where our DFT code's match a calculation with all the electrons."}, "notes": ["Sites are numbered by element in the order of the structure's list, and are given only where an element's atoms differ by 0.05 e or more.", "A Bader charge is not an oxidation state: in a salt it's usually smaller, and in an alloy it also counts how the atoms share the space.", "Our own script averages the atoms' charges, and gives any maximum of the density on a bond between two like atoms of a non-metal or metalloid to those atoms.", "Electrons between the atoms, as in an electride, count as an atom's unless the density has a maximum there.", "The values leave out spin–orbit coupling."], "values": {"mean_charges_e": {"Au": -0.3, "Pd": -0.2, "Sn": 0.8}, "charges_of_unlike_sites_e": {"Au1": -0.37, "Au2": -0.23}, "mean_basin_volumes_Å3": {"Au": 19.0, "Pd": 17.0, "Sn": 17.0}}, "structure": {"cell": {"a": 6.601}, "sites": [["Au", "4a", 0, 0, 0], ["Au", "4c", 0.25, 0.25, 0.25], ["Pd", "4b", 0.5, 0.5, 0.5], ["Sn", "4d", 0.75, 0.75, 0.75]], "relaxed_in": "r²SCAN", "starting_structure": "a calculated one from the Open Quantum Materials Database"}, "ground_state": {"method": "r²SCAN", "program": "our DFT code", "energy_above_hull_meV_per_atom": 103, "magnetic_order": "none"}, "run_times": {"this_property": ["Our DFT code, r²SCAN single point with Bader charges (4 atoms, 14×14×14 k-mesh): 20 s on 4 vCPUs (Intel Xeon)."]}}